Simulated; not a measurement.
{"material": "amorphous Hf₀.₈Al₀.₂O₁.₉ on monolayer WSe₂", "family": "amorphous insulators on monolayer channels", "design": {"channel": "WSe2", "host": "Hf", "guest": "Al", "share": 0.2, "nitrogen": 0}, "what": "one cell of amorphous Hf₀.₈Al₀.₂O₁.₉", "formula": "Al8Hf32O76", "method": "Quenched from the melt with the learned potential PET-MAD, which also gave the vibrations, and relaxed with its cell in r²SCAN (our DFT code). The gap with vibrations is from one snapshot, so its difference from the gap at rest is noisy. A gap is at Γ. It passes over one filled level for every 20 anions, and up to as many empty ones that are spread over fewer than ten atoms. The optical permittivity is from r²SCAN in VASP.", "check_against_measurements": {"summary": "This method failed its check, against 20 barriers for holes by photoemission on MoS₂ and WS₂ of one or more layers. A change of insulator was 1.31 eV off (root mean square), where 0.5 was allowed and predicting no change gives 1.28. The values were 1.0 eV off, and the worst, one each of TiO₂ and ZnO, 2.5 eV. Three changes of channel on silica were 0.95 eV off, against 0.57. Six conduction edges by internal photoemission were from 0.4 eV too low to 1.4 eV too high. These figures are from before hydrogen was tethered to the anions in the melt. The channel's gap, which the barrier for electrons subtracts, is unchecked, as are the density, the permittivity and the bonds.", "properties": {}}, "caveats": ["By our own rule, a cell is partly crystallised if its cations' strongest Bragg peak is over half a perfect crystal's. Glassy ones have 0.15 to 0.4 of it, and some lie between.", "The hybrid's gaps of these glasses can miss those of real films by about 2 eV either way. Silica's is 9.9 eV against a measured 8.9 (Afanas'ev and Stesmans, 2000)."], "quench_ps": 14.7, "partly_crystallised": false, "density_g_cm3": 7.856, "optical_permittivity_zz": 3.791, "gap_ev": {"r2scan": 4.603, "hse06": 5.686, "dielectric_dependent_pbe0": 6.573, "dielectric_dependent_pbe0_with_vibrations": 6.382}, "cations": {"Al": {"anions_around": 4.25, "median_bond_angstrom": 1.78}, "Hf": {"anions_around": 6.25, "median_bond_angstrom": 2.112}}, "largest_force_left_ev_angstrom": 0.019, "structure_from_learned_potential": {"lattice_angstrom": [[11.477, 0.0, 0.0], [0.0, 11.477, 0.0], [0.0, 0.0, 11.477]], "sites_fractional": [["O", 0.1512, 0.9617, 0.3769], ["Al", 0.1158, 0.2766, 0.8576], ["O", 0.9841, 0.8923, 0.2118], ["O", 0.0131, 0.4976, 0.4021], ["Hf", 0.8681, 0.5741, 0.0301], ["O", 0.6974, 0.9823, 0.5821], ["Hf", 0.1556, 0.7279, 0.761], ["O", 0.7489, 0.7824, 0.3362], ["Hf", 0.2666, 0.4853, 0.6684], ["O", 0.7729, 0.6414, 0.8747], ["O", 0.3314, 0.438, 0.2841], ["Hf", 0.0549, 0.042, 0.2551], ["O", 0.4349, 0.4957, 0.5827], ["Hf", 0.7166, 0.8111, 0.9435], ["O", 0.9549, 0.4928, 0.8844], ["O", 0.2114, 0.8048, 0.1163], ["Hf", 0.493, 0.6752, 0.6671], ["Hf", 0.2902, 0.0547, 0.4463], ["O", 0.5693, 0.7086, 0.963], ["Hf", 0.1421, 0.6234, 0.4447], ["O", 0.1558, 0.4172, 0.8058], ["O", 0.5658, 0.9261, 0.4273], ["O", 0.35, 0.2583, 0.146], ["O", 0.4019, 0.0611, 0.3068], ["O", 0.6642, 0.5784, 0.1023], ["Hf", 0.2211, 0.9368, 0.0169], ["O", 0.5029, 0.1637, 0.8412], ["O", 0.1404, 0.6048, 0.2613], ["Hf", 0.688, 0.8112, 0.4942], ["O", 0.6209, 0.1476, 0.3847], ["O", 0.0407, 0.7552, 0.4373], ["Hf", 0.4603, 0.9742, 0.8309], ["O", 0.1324, 0.6036, 0.627], ["O", 0.312, 0.6685, 0.4119], ["O", 0.921, 0.3332, 0.675], ["O", 0.9376, 0.0487, 0.407], ["O", 0.3451, 0.9036, 0.4933], ["Hf", 0.0243, 0.9093, 0.5019], ["Hf", 0.4715, 0.2346, 0.2849], ["O", 0.7797, 0.1247, 0.7501], ["O", 0.3291, 0.2422, 0.4295], ["Hf", 0.4606, 0.2969, 0.5666], ["Hf", 0.8702, 0.2741, 0.0771], ["O", 0.5497, 0.1138, 0.154], ["Al", 0.1064, 0.4995, 0.933], ["Al", 0.5846, 0.0581, 0.5085], ["Hf", 0.8, 0.157, 0.337], ["O", 0.6168, 0.9683, 0.9103], ["O", 0.7552, 0.4714, 0.4102], ["O", 0.777, 0.299, 0.2352], ["O", 0.3438, 0.3149, 0.7045], ["Al", 0.3559, 0.2106, 0.8181], ["O", 0.0406, 0.5561, 0.074], ["O", 0.7891, 0.8645, 0.7905], ["Hf", 0.9775, 0.1871, 0.5944], ["Al", 0.8058, 0.9847, 0.6945], ["O", 0.3116, 0.0659, 0.7676], ["O", 0.8691, 0.5376, 0.2105], ["O", 0.4509, 0.8121, 0.2639], ["O", 0.5531, 0.5592, 0.7705], ["Al", 0.4069, 0.7927, 0.4138], ["Hf", 0.6768, 0.0556, 0.0488], ["O", 0.7495, 0.1962, 0.9812], ["Hf", 0.545, 0.9664, 0.2588], ["Hf", 0.2108, 0.6363, 0.1038], ["O", 0.7874, 0.4196, 0.0406], ["O", 0.9909, 0.72, 0.7838], ["O", 0.5513, 0.3628, 0.1897], ["O", 0.8598, 0.8202, 0.5646], ["O", 0.1472, 0.0841, 0.5628], ["O", 0.8421, 0.2469, 0.4838], ["O", 0.4537, 0.1145, 0.5604], ["O", 0.61, 0.2758, 0.6422], ["Hf", 0.1483, 0.016, 0.7255], ["Hf", 0.179, 0.2551, 0.1088], ["O", 0.8091, 0.9482, 0.0316], ["O", 0.9544, 0.01, 0.6491], ["O", 0.171, 0.1816, 0.2818], ["O", 0.8586, 0.5401, 0.6436], ["O", 0.065, 0.2935, 0.4923], ["Hf", 0.8403, 0.7091, 0.7048], ["O", 0.1776, 0.6392, 0.9215], ["Hf", 0.6992, 0.4658, 0.2436], ["Al", 0.8691, 0.4438, 0.7669], ["O", 0.7329, 0.0143, 0.2388], ["Hf", 0.6227, 0.5277, 0.9159], ["O", 0.2461, 0.2266, 0.9254], ["Hf", 0.4292, 0.5257, 0.4019], ["O", 0.2389, 0.4607, 0.4939], ["O", 0.6717, 0.7133, 0.64], ["O", 0.1429, 0.0729, 0.0915], ["O", 0.4971, 0.4171, 0.9591], ["Hf", 0.1838, 0.3373, 0.3745], ["O", 0.3859, 0.6086, 0.1075], ["O", 0.0685, 0.1716, 0.7613], ["Hf", 0.4034, 0.4241, 0.102], ["O", 0.1598, 0.8942, 0.8611], ["O", 0.5146, 0.3628, 0.4132], ["O", 0.2278, 0.4387, 0.042], ["O", 0.1372, 0.8615, 0.6377], ["Hf", 0.886, 0.4255, 0.5039], ["O", 0.7307, 0.4, 0.822], ["O", 0.3219, 0.641, 0.7261], ["Al", 0.0181, 0.5104, 0.2378], ["O", 0.0314, 0.286, 0.9903], ["O", 0.0824, 0.3679, 0.2199], ["Hf", 0.5362, 0.698, 0.1439], ["O", 0.3845, 0.9478, 0.9805], ["O", 0.8284, 0.7397, 0.0681], ["O", 0.5522, 0.5804, 0.2878], ["Hf", 0.6658, 0.2374, 0.7975], ["O", 0.5173, 0.7107, 0.4885], ["O", 0.6204, 0.8611, 0.124], ["Hf", 0.8212, 0.8591, 0.1966], ["O", 0.9242, 0.15, 0.1953], ["O", 0.4717, 0.837, 0.7352]]}, "structure_after_r2scan": {"lattice_angstrom": [[11.276, 0.055, 0.287], [0.055, 11.738, 0.042], [0.287, 0.042, 11.415]], "sites_fractional": [["O", 0.1559, 0.9694, 0.3787], ["Al", 0.1144, 0.2791, 0.8564], ["O", 0.0167, 0.9086, 0.1642], ["O", 0.0076, 0.5007, 0.4052], ["Hf", 0.8641, 0.5756, 0.0346], ["O", 0.6939, 0.9789, 0.5854], ["Hf", 0.1534, 0.729, 0.7586], ["O", 0.7755, 0.7956, 0.3336], ["Hf", 0.2666, 0.4854, 0.6606], ["O", 0.7697, 0.6445, 0.8757], ["O", 0.3312, 0.427, 0.2785], ["Hf", 0.0628, 0.0486, 0.2569], ["O", 0.4346, 0.4782, 0.5746], ["Hf", 0.7172, 0.8111, 0.9496], ["O", 0.9532, 0.4955, 0.8869], ["O", 0.2273, 0.7861, 0.1144], ["Hf", 0.4914, 0.6977, 0.6723], ["Hf", 0.2948, 0.0543, 0.4538], ["O", 0.5639, 0.7143, 0.9687], ["Hf", 0.1388, 0.6231, 0.4415], ["O", 0.1535, 0.4167, 0.8011], ["O", 0.5797, 0.9296, 0.4188], ["O", 0.3536, 0.2552, 0.1391], ["O", 0.4053, 0.0598, 0.3085], ["O", 0.6691, 0.5808, 0.0996], ["Hf", 0.1818, 0.921, 0.0306], ["O", 0.495, 0.1621, 0.8448], ["O", 0.1443, 0.5976, 0.2587], ["Hf", 0.6969, 0.8152, 0.4907], ["O", 0.6226, 0.1478, 0.39], ["O", 0.0554, 0.7643, 0.43], ["Hf", 0.4502, 0.9787, 0.8507], ["O", 0.1308, 0.6063, 0.6238], ["O", 0.3165, 0.6631, 0.4141], ["O", 0.9108, 0.3321, 0.6841], ["O", 0.9272, 0.0228, 0.3895], ["O", 0.3473, 0.9028, 0.4955], ["Hf", 0.0233, 0.9105, 0.5035], ["Hf", 0.4722, 0.2312, 0.2763], ["O", 0.7515, 0.1228, 0.7658], ["O", 0.3307, 0.2396, 0.4256], ["Hf", 0.4683, 0.2938, 0.5605], ["Hf", 0.8697, 0.2751, 0.0832], ["O", 0.5544, 0.1115, 0.1519], ["Al", 0.1064, 0.4978, 0.9314], ["Al", 0.5834, 0.0518, 0.5085], ["Hf", 0.8004, 0.153, 0.3404], ["O", 0.6067, 0.9636, 0.9273], ["O", 0.7536, 0.4586, 0.4149], ["O", 0.7733, 0.2947, 0.2441], ["O", 0.3388, 0.3087, 0.6948], ["Al", 0.3506, 0.2058, 0.8073], ["O", 0.0405, 0.5533, 0.0752], ["O", 0.7832, 0.8646, 0.7892], ["Hf", 0.9797, 0.1916, 0.6062], ["Al", 0.7912, 0.9915, 0.7032], ["O", 0.3047, 0.0636, 0.7675], ["O", 0.8656, 0.5417, 0.218], ["O", 0.4522, 0.8115, 0.2671], ["O", 0.5408, 0.5726, 0.7704], ["Al", 0.4041, 0.788, 0.4169], ["Hf", 0.6882, 0.0592, 0.0427], ["O", 0.753, 0.2043, 0.9836], ["Hf", 0.5484, 0.9619, 0.254], ["Hf", 0.2174, 0.6252, 0.0961], ["O", 0.7928, 0.4196, 0.0589], ["O", 0.9874, 0.7155, 0.7873], ["O", 0.5537, 0.362, 0.1793], ["O", 0.8677, 0.8169, 0.5624], ["O", 0.1435, 0.0875, 0.569], ["O", 0.8511, 0.2353, 0.4853], ["O", 0.452, 0.1134, 0.5631], ["O", 0.6094, 0.2864, 0.6506], ["Hf", 0.1407, 0.0145, 0.734], ["Hf", 0.1805, 0.2546, 0.1043], ["O", 0.8184, 0.9482, 0.0192], ["O", 0.941, 0.0179, 0.6484], ["O", 0.1689, 0.185, 0.2819], ["O", 0.8616, 0.5408, 0.6444], ["O", 0.0647, 0.3019, 0.5013], ["Hf", 0.8406, 0.71, 0.7027], ["O", 0.1797, 0.6344, 0.9145], ["Hf", 0.6994, 0.4611, 0.2461], ["Al", 0.8695, 0.45, 0.7709], ["O", 0.7386, 0.0166, 0.2256], ["Hf", 0.6158, 0.5395, 0.9091], ["O", 0.245, 0.2323, 0.9207], ["Hf", 0.4214, 0.5112, 0.3976], ["O", 0.2379, 0.462, 0.4866], ["O", 0.6745, 0.7173, 0.6398], ["O", 0.1509, 0.0804, 0.0902], ["O", 0.5103, 0.4041, 0.9448], ["Hf", 0.1848, 0.3362, 0.3715], ["O", 0.3961, 0.5931, 0.1055], ["O", 0.0618, 0.1703, 0.7719], ["Hf", 0.4094, 0.4148, 0.09], ["O", 0.1424, 0.891, 0.8655], ["O", 0.52, 0.3572, 0.4006], ["O", 0.2329, 0.4368, 0.034], ["O", 0.1322, 0.867, 0.6413], ["Hf", 0.8834, 0.4198, 0.5082], ["O", 0.7275, 0.4123, 0.8293], ["O", 0.3201, 0.6424, 0.7101], ["Al", 0.0169, 0.5097, 0.239], ["O", 0.0321, 0.2936, 0.9931], ["O", 0.0817, 0.3686, 0.2227], ["Hf", 0.5366, 0.6945, 0.1491], ["O", 0.35, 0.9512, 0.9873], ["O", 0.8416, 0.7434, 0.0661], ["O", 0.5535, 0.579, 0.2932], ["Hf", 0.6525, 0.2528, 0.8093], ["O", 0.5221, 0.7278, 0.4952], ["O", 0.6355, 0.8499, 0.1304], ["Hf", 0.8425, 0.8689, 0.1855], ["O", 0.9314, 0.1542, 0.1981], ["O", 0.4635, 0.8454, 0.7506]]}, "run_times": ["r²SCAN and HSE06 on the channel in our DFT code, 2 runs (3 to 12 atoms): 24 to 45 s each on 16 vCPUs (AMD EPYC, Intel Xeon).", "melt, quench and vibrations of the glass with PET-MAD, 6 runs (116 atoms): 1,861 to 2,797 s each on 4 vCPUs (AMD EPYC).", "r²SCAN relaxation of the glass in our DFT code, 6 runs (116 atoms): 190 to 754 s each on 16 vCPUs (AMD EPYC, Intel Xeon).", "levels of the glass in our DFT code, once with HSE06 and twice with dielectric-dependent PBE0, 6 runs (116 atoms): 586 to 992 s each on 16 vCPUs (AMD EPYC, Intel Xeon).", "melt and quench of the film with PET-MAD, 16 runs (128 atoms): 2,129 to 2,770 s each on 4 vCPUs (AMD EPYC).", "relaxation of the sheet on the film with PET-MAD and D3, 16 runs (164 atoms): 267 to 908 s each on 4 vCPUs (AMD EPYC, Intel Xeon).", "r²SCAN+rVV10 relaxation of the stack in our DFT code, 16 runs (164 atoms): 98 to 241 s each on 16 vCPUs (AMD EPYC, Intel Xeon)."]}